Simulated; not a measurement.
{"formula": "Zr4NiGa", "space_group": "I422", "property": "plasma frequency and Fermi velocity", "method": {"name": "r²SCAN", "program": "The DFT code and BoltzTraP2 26.3.1", "known_error": "In our tests on 28 metals, its plasma frequencies missed the measured ones by 13% in the median and were mostly too high, most of all in the magnets Fe and FeSn, at 1.7 and 2.6 times the measured."}, "notes": ["BoltzTraP2 interpolated the bands from 3016 irreducible k-points. The sums over the Fermi surface are at 300 K, without spin–orbit coupling. The plasma frequency is Drude's, unscreened. All electrons are taken to have one mean free path λ, which isn't calculated. Correlations that make electrons heavier are left out."], "caution": "The crystal's structure or ground state is in some doubt; see the notes after the results.", "structure": {"cell": {"a": 6.713, "c": 5.14}, "sites": [["Zr", "8j", 0.3421, 0.8421, 0.25], ["Ni", "2a", 0, 0, 0], ["Ga", "2b", 0, 0, 0.5]], "relaxed_in": "r²SCAN", "starting_structure": "a calculated one from the Alexandria database"}, "values": {"plasma_frequency_eV": 2.77, "rms_fermi_velocity_1e5_m_per_s": 2.19, "resistivity_times_mean_free_path_1e-16_ohm_m2": 16.2, "lowest_plasma_frequency_eV": 2.41, "highest_plasma_frequency_eV": 3.38, "resistivity_times_mean_free_path_along_best_axis_1e-16_ohm_m2": 12.3, "resistivity_times_mean_free_path_along_worst_axis_1e-16_ohm_m2": 19.2}, "ground_state": {"method": "r²SCAN", "program": "dft", "energy_above_hull_meV_per_atom": 41, "magnetic_order": "none"}, "notes_on_the_results": {"notes": ["The plasma frequency is 2.41 eV in the ab plane and 3.38 along c, with a root mean square of 2.77. On their own k-mesh, these sums have 1.19 states per eV and atom at the Fermi level.", "The resistivity times λ is 19.2 × 10⁻¹⁶ Ω m² in the ab plane and 12.3 along c, with a harmonic mean of 16.2.", "The remaining notes are on the crystal's structure and ground state.", "Another structure of this formula, one from Alexandria in space group P4/mcc, lies 13 meV per atom below the crystal."]}, "run_times": {"this_property": ["r²SCAN single point with band energies, 2 runs (6 atoms, 360 k-points): 15 s (bands at 75 k-points) and 24 s (bands at 196 k-points) on 4 vCPUs (AMD EPYC).", "r²SCAN single point with band energies, 8 runs (6 atoms, 360 k-points): from 9 s (bands at 320 k-points) to 31 s (bands at 1,508 k-points) on 16 vCPUs (AMD EPYC), summing to 2.4 min.", "BoltzTraP2, band interpolation and Boltzmann transport, 5 runs (6 atoms, 6 bands): from 5 s (75 irreducible k-points) to 65 s (3,016 irreducible k-points) on 4 vCPUs (Intel Xeon), summing to 93 s.", "Together these used 46 vCPU-minutes."]}}